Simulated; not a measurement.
{"series": "Zr(cyclo[CCHCHCHCH])CpCl2* (Cp is cyclopentadienyl, C5H5), on the clean faces of conductors", "what_changes": "the face", "about": "These values are gathered from the members' own records, and the series may have further members that aren't given here. A pair of members is compared in the methods that have both. The methods disagree on it if two put it in opposite orders, each by more than any stated margin, and it's otherwise too close to tell if one is within that margin. Signs are counted likewise. A percentage is null where the mean size is within the margin. Agreement between methods doesn't show that they're right.", "quantities": [{"quantity": "the energy of Zr(solid) + 10 CH4(g) + 2 HCl(g) → Zr(cyclo[CCHCHCHCH])CpCl2* + 16.5 H2(g), in eV", "methods_and_checks": ["Plane-wave PAW DFT. rev-vdW-DF2 made the structures and vibrations, from starts that learned potentials proposed, and r²SCAN+rVV10, optB88-vdW and RPBE are single points on those structures. optB88-vdW is close kin to rev-vdW-DF2, so their agreement shows little, and RPBE has no dispersion, so it binds large fragments too weakly. A star marks what is adsorbed. Each fragment is alone in its cell on a clean face, where a film that grows is crowded and rough. Energies are electronic, with no zero-point energy unless they say so. Against 9 binding energies of H, O and small molecules on Ru, Rh and Ir, derived from measurements, the mean absolute error was 0.33 eV (29% of the mean size) in rev-vdW-DF2, 0.49 (43%) in r²SCAN+rVV10, 0.33 (29%) in optB88-vdW and 0.29 (25%) in RPBE. In rev-vdW-DF2, all of them were too strong. RPBE's error is mostly that of NH₃ and two alkanes, which it binds too weakly or not at all. In rev-vdW-DF2, 7 differences between them of over 0.2 eV (0.61 on average) were 25% off, and 100% had the right sign. So rev-vdW-DF2 missed our pass mark (0.2 eV and 25%, with differences under 50% off and 85% right in sign). Trends between faces are barely tested. No measured case had a halogen, a precursor or a large ligand, or was on Mo or a compound. In all 26 whole reactions that were checked against tabulated enthalpies (of metal halides, carbonyls and RuO₄), all four methods put the way from the gaseous precursor to the film too far uphill, by a mean 1.6 to 1.9 eV a molecule (47% to 57% of the mean size). Their spread doesn't show this error, and how it's shared among the steps is unknown."], "members": [{"member": "D0₂₃-ZrAl₃(110)", "rev-vdW-DF2": 5.54, "r²SCAN+rVV10": 6.64, "optB88-vdW": 5.23, "RPBE": 8.88}, {"member": "ZrSi₂(021)", "rev-vdW-DF2": 5.06, "r²SCAN+rVV10": 6.09, "optB88-vdW": 4.77, "RPBE": 8.69}], "agreement": {"margin": 0.05, "all methods but RPBE": {"on_each_member's_sign": {"agree": 2, "disagree": 0}, "on_each_pair's_order": {"agree": 1, "disagree": 0}}, "all methods": {"on_each_member's_sign": {"agree": 2, "disagree": 0}, "on_each_pair's_order": {"agree": 1, "disagree": 0}}, "r²SCAN+rVV10 against rev-vdW-DF2": {"on_each_member's_sign": {"agree": 2, "disagree": 0}, "on_each_pair's_order": {"agree": 1, "disagree": 0}, "mean_difference": 1.06, "mean_absolute_difference_as_percent_of_the_mean_size": 20.1, "mean_absolute_difference_in_changes_between_members_as_percent_of_their_mean_size": 14.6}, "optB88-vdW against rev-vdW-DF2": {"on_each_member's_sign": {"agree": 2, "disagree": 0}, "on_each_pair's_order": {"agree": 1, "disagree": 0}, "mean_difference": -0.3, "mean_absolute_difference_as_percent_of_the_mean_size": 5.7, "mean_absolute_difference_in_changes_between_members_as_percent_of_their_mean_size": 4.2}, "RPBE against rev-vdW-DF2": {"on_each_member's_sign": {"agree": 2, "disagree": 0}, "on_each_pair's_order": {"agree": 1, "disagree": 0}, "mean_difference": 3.49, "mean_absolute_difference_as_percent_of_the_mean_size": 65.8, "mean_absolute_difference_in_changes_between_members_as_percent_of_their_mean_size": 60.4}}}]}